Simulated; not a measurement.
{"series": "tmeda* → CH3N(CH3)CH2CHN(CH3)CH3* + H* (tmeda is tetramethylethylenediamine, C6H16N2), on the clean faces of conductors", "what_changes": "the face", "about": "These values are gathered from the members' own records, and the series may have further members that aren't given here. A pair of members is compared in the methods that have both. The methods disagree on it if two put it in opposite orders, each by more than any stated margin, and it's otherwise too close to tell if one is within that margin. Signs are counted likewise. A percentage is null where the mean size is within the margin. Agreement between methods doesn't show that they're right.", "quantities": [{"quantity": "the reaction's energy, in eV", "methods_and_checks": ["Plane-wave PAW DFT. rev-vdW-DF2 made the structures and vibrations, from starts that learned potentials proposed, and r²SCAN+rVV10, optB88-vdW and RPBE are single points on those structures. optB88-vdW is close kin to rev-vdW-DF2, so their agreement shows little, and RPBE has no dispersion, so it binds large fragments too weakly. A star marks what is adsorbed. Each fragment is alone in its cell on a clean face, where a film that grows is crowded and rough. Energies are electronic, with no zero-point energy unless they say so. Against 9 binding energies of H, O and small molecules on Ru, Rh and Ir, derived from measurements, the mean absolute error was 0.33 eV (29% of the mean size) in rev-vdW-DF2, 0.49 (43%) in r²SCAN+rVV10, 0.33 (29%) in optB88-vdW and 0.29 (25%) in RPBE. In rev-vdW-DF2, all of them were too strong. RPBE's error is mostly that of NH₃ and two alkanes, which it binds too weakly or not at all. In rev-vdW-DF2, 7 differences between them of over 0.2 eV (0.61 on average) were 25% off, and 100% had the right sign. So rev-vdW-DF2 missed our pass mark (0.2 eV and 25%, with differences under 50% off and 85% right in sign). Trends between faces are barely tested. No measured case had a halogen, a precursor or a large ligand, or was on Mo or a compound."], "members": [{"member": "Co(0001)", "rev-vdW-DF2": -0.25, "r²SCAN+rVV10": -0.28, "optB88-vdW": -0.11, "RPBE": 0.01}, {"member": "CoAl(110)", "rev-vdW-DF2": -0.57, "r²SCAN+rVV10": -0.8, "optB88-vdW": -0.39, "RPBE": -0.23}, {"member": "CoSi₂(110)", "rev-vdW-DF2": -0.32, "r²SCAN+rVV10": -0.51, "optB88-vdW": -0.26, "RPBE": 0.0}, {"member": "CoSi₂(111)", "rev-vdW-DF2": 0.04, "r²SCAN+rVV10": -0.22, "optB88-vdW": 0.16, "RPBE": 0.25}, {"member": "Ni(111)", "rev-vdW-DF2": -0.25, "r²SCAN+rVV10": -0.23, "optB88-vdW": -0.15, "RPBE": 0.01}, {"member": "NiAl(100)", "rev-vdW-DF2": -0.69, "r²SCAN+rVV10": -0.77, "optB88-vdW": -0.73, "RPBE": -0.51}, {"member": "NiAl(110)", "rev-vdW-DF2": 0.24, "r²SCAN+rVV10": 0.08, "optB88-vdW": 0.34, "RPBE": 0.49}, {"member": "NiSi(010)", "rev-vdW-DF2": -0.78, "r²SCAN+rVV10": -1.0, "optB88-vdW": -0.75, "RPBE": -0.55}, {"member": "NiSi₂(111)", "rev-vdW-DF2": 0.23, "r²SCAN+rVV10": 0.13, "optB88-vdW": 0.18, "RPBE": 0.1}, {"member": "δ-Ni₂Si(100)", "rev-vdW-DF2": 0.39, "r²SCAN+rVV10": 0.36, "optB88-vdW": 0.49, "RPBE": 0.48}], "agreement": {"margin": 0.05, "all methods but RPBE": {"on_each_member's_sign": {"agree": 9, "disagree": 1}, "on_each_pair's_order": {"agree": 39, "disagree": 0, "too_close_to_tell": 6}}, "all methods": {"on_each_member's_sign": {"agree": 6, "disagree": 1, "too_close_to_tell": 3}, "on_each_pair's_order": {"agree": 36, "disagree": 1, "too_close_to_tell": 8}}, "r²SCAN+rVV10 against rev-vdW-DF2": {"on_each_member's_sign": {"agree": 9, "disagree": 0, "too_close_to_tell": 1}, "on_each_pair's_order": {"agree": 41, "disagree": 0, "too_close_to_tell": 4}, "mean_difference": -0.128, "mean_absolute_difference_as_percent_of_the_mean_size": 35.1, "mean_absolute_difference_in_changes_between_members_as_percent_of_their_mean_size": 23.8}, "optB88-vdW against rev-vdW-DF2": {"on_each_member's_sign": {"agree": 9, "disagree": 0, "too_close_to_tell": 1}, "on_each_pair's_order": {"agree": 41, "disagree": 0, "too_close_to_tell": 4}, "mean_difference": 0.074, "mean_absolute_difference_as_percent_of_the_mean_size": 24.5, "mean_absolute_difference_in_changes_between_members_as_percent_of_their_mean_size": 17.6}, "RPBE against rev-vdW-DF2": {"on_each_member's_sign": {"agree": 6, "disagree": 0, "too_close_to_tell": 4}, "on_each_pair's_order": {"agree": 38, "disagree": 1, "too_close_to_tell": 6}, "mean_difference": 0.201, "mean_absolute_difference_as_percent_of_the_mean_size": 60.4, "mean_absolute_difference_in_changes_between_members_as_percent_of_their_mean_size": 29.0}}}, {"quantity": "the barrier, as the rise from the reactants to the highest of them, the top and the products, in eV", "methods_and_checks": ["Plane-wave PAW DFT. rev-vdW-DF2 made the structures and vibrations, from starts that learned potentials proposed, and r²SCAN+rVV10, optB88-vdW and RPBE are single points on those structures. optB88-vdW is close kin to rev-vdW-DF2, so their agreement shows little, and RPBE has no dispersion, so it binds large fragments too weakly. A star marks what is adsorbed. Each fragment is alone in its cell on a clean face, where a film that grows is crowded and rough. Energies are electronic, with no zero-point energy unless they say so. Against 15 barriers of small molecules on Ru, Rh, Ir and NiAl, derived from measurements (three are those of functionals that match molecular beams, one of them RPBE), the mean absolute error was 0.41 eV (46% of the mean size) in rev-vdW-DF2, 0.50 (55%) in r²SCAN+rVV10, 0.35 (39%) in optB88-vdW and 0.16 (18%) in RPBE. On average rev-vdW-DF2 put the 7 from the gas 0.56 eV (77%) too low, the 5 splittings on the surface 0.29 eV (31%) too low and the 3 recombinations 0.28 eV (22%) too high. In rev-vdW-DF2, 29 differences between them of over 0.2 eV (0.87 on average) were 58% off, and 86% had the right sign. So rev-vdW-DF2 missed our pass mark (0.2 eV and 25%, with differences under 50% off and 85% right in sign). RPBE met it. Trends between faces are barely tested. No measured case had a halogen, a precursor or a large ligand, or was on Mo or a silicide."], "members": [{"member": "Co(0001)", "rev-vdW-DF2": 0.63, "r²SCAN+rVV10": 0.74, "optB88-vdW": 0.72, "RPBE": 0.61}, {"member": "CoAl(110)", "rev-vdW-DF2": 0.58, "r²SCAN+rVV10": 0.34, "optB88-vdW": 0.73, "RPBE": 0.73}, {"member": "CoSi₂(110)", "rev-vdW-DF2": 0.9, "r²SCAN+rVV10": 0.92, "optB88-vdW": 0.99, "RPBE": 0.93}, {"member": "CoSi₂(111)", "rev-vdW-DF2": 1.13, "r²SCAN+rVV10": 1.06, "optB88-vdW": 1.26, "RPBE": 1.21}, {"member": "Ni(111)", "rev-vdW-DF2": 0.57, "r²SCAN+rVV10": 0.75, "optB88-vdW": 0.66, "RPBE": 0.51}, {"member": "NiAl(100)", "rev-vdW-DF2": 1.23, "r²SCAN+rVV10": 1.24, "optB88-vdW": 1.3, "RPBE": 1.4}, {"member": "NiAl(110)", "rev-vdW-DF2": 1.18, "r²SCAN+rVV10": 1.14, "optB88-vdW": 1.29, "RPBE": 1.33}, {"member": "NiSi(010)", "rev-vdW-DF2": 1.05, "r²SCAN+rVV10": 1.21, "optB88-vdW": 1.08, "RPBE": 0.9}, {"member": "NiSi₂(111)", "rev-vdW-DF2": 1.57, "r²SCAN+rVV10": 1.61, "optB88-vdW": 1.54, "RPBE": 1.26}, {"member": "δ-Ni₂Si(100)", "rev-vdW-DF2": 1.18, "r²SCAN+rVV10": 1.16, "optB88-vdW": 1.34, "RPBE": 1.32}], "agreement": {"margin": 0.05, "all methods but RPBE": {"on_each_member's_sign": {"agree": 10, "disagree": 0}, "on_each_pair's_order": {"agree": 32, "disagree": 3, "too_close_to_tell": 10}}, "all methods": {"on_each_member's_sign": {"agree": 10, "disagree": 0}, "on_each_pair's_order": {"agree": 27, "disagree": 7, "too_close_to_tell": 11}}, "r²SCAN+rVV10 against rev-vdW-DF2": {"on_each_member's_sign": {"agree": 10, "disagree": 0}, "on_each_pair's_order": {"agree": 33, "disagree": 2, "too_close_to_tell": 10}, "mean_difference": 0.015, "mean_absolute_difference_as_percent_of_the_mean_size": 8.9, "mean_absolute_difference_in_changes_between_members_as_percent_of_their_mean_size": 36.8}, "optB88-vdW against rev-vdW-DF2": {"on_each_member's_sign": {"agree": 10, "disagree": 0}, "on_each_pair's_order": {"agree": 37, "disagree": 0, "too_close_to_tell": 8}, "mean_difference": 0.089, "mean_absolute_difference_as_percent_of_the_mean_size": 9.5, "mean_absolute_difference_in_changes_between_members_as_percent_of_their_mean_size": 16.9}, "RPBE against rev-vdW-DF2": {"on_each_member's_sign": {"agree": 10, "disagree": 0}, "on_each_pair's_order": {"agree": 33, "disagree": 3, "too_close_to_tell": 9}, "mean_difference": 0.018, "mean_absolute_difference_as_percent_of_the_mean_size": 12.6, "mean_absolute_difference_in_changes_between_members_as_percent_of_their_mean_size": 46.5}}}]}